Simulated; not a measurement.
{"formula": "Mn5Cr(PO4)6", "space_group": "P1", "property": "magnetic ground state among collinear orders", "method": {"name": "r²SCAN+U (U = 1.7 eV on Mn and 1 eV on Cr)", "program": "dft", "known_error": "On oxides and halides with a U in our tests, it told rightly whether a magnet has a net moment or is an antiferromagnet in 158 of 184, missed measured ordered moments by 0.3 μB on average, and gave an order to 10 of 11 that really have none. Its competing phases and elements may have used any of our builds. Put on one zero, their energies agreed within 0.13 meV per atom in nine of ten, but about one magnetic run in fifty ended in another state."}, "notes": ["The moments are spins alone, and a site's is that within a sphere whose radius is about 0.4 of its atom's shortest bond.", "A label such as Mn1 counts that element's sites, in the structure's order.", "In our tests on oxides, the gap in r²SCAN with a U missed measured ones by 0.5 eV on average, and was about as often too wide as too narrow.", "With a U, an order of the d orbitals can distort a crystal far more than it really does."], "caution": "Some of these results are doubtful; see the notes after them.", "values": {"magnetic_order": "ferrimagnetic", "kind_of_order_is_decided_in_this_method": true, "net_moment_μB_per_formula_unit": 1.0, "magnetisation_T": 0.027, "site_moments_μB": {"Mn1": 3.3, "Mn5": -4.23, "Mn3": -2.59, "Mn4": 2.58, "Mn2": 4.29, "Cr": -2.38, "O21": -0.03, "O5": 0.03, "O17": 0.03}, "list_of_orders": [{"order": "the ground state's order (spins opposed in all of the Cr–Mn2 pairs at 2.95 Å, all of the Mn1–Mn5 pairs at 2.98 Å, none of the Mn2–Mn4 pairs at 2.99 Å and none of the Mn3–Mn5 pairs at 2.99 Å)", "energy_meV_per_magnetic_atom": -6.6}, {"order": "spins opposed in all of the Cr–Mn2 pairs at 2.95 Å, none of the Mn1–Mn5 pairs at 2.98 Å, none of the Mn2–Mn4 pairs at 2.99 Å and all of the Mn3–Mn5 pairs at 2.99 Å", "energy_meV_per_magnetic_atom": -3.2}, {"order": "spins opposed in all of the Cr–Mn2 pairs at 2.95 Å, all of the Mn1–Mn5 pairs at 2.98 Å, all of the Mn2–Mn4 pairs at 2.99 Å and all of the Mn3–Mn5 pairs at 2.99 Å", "energy_meV_per_magnetic_atom": -2.5}, {"order": "Cr opposed to Mn (spins opposed in all of the Cr–Mn2 pairs at 2.95 Å, none of the Mn1–Mn5 pairs at 2.98 Å, none of the Mn2–Mn4 pairs at 2.99 Å and none of the Mn3–Mn5 pairs at 2.99 Å)", "energy_meV_per_magnetic_atom": -1.2}, {"order": "parallel spins", "energy_meV_per_magnetic_atom": 0}]}, "structure": {"cell": {"a": 8.409, "b": 8.418, "c": 8.442, "alpha": 60.41, "beta": 60.43, "gamma": 89.83}, "sites": [["Mn", "1a", 0, 0, 0], ["Mn", "1a", 0.0679, 0.3527, 0.2971], ["Mn", "1a", 0.141, 0.7123, 0.5762], ["Mn", "1a", 0.4996, 0.4966, 0.0056], ["Mn", "1a", 0.5726, 0.8553, 0.2919], ["Cr", "1a", 0.6445, 0.2129, 0.5748], ["P", "1a", 0.3188, 0.1034, 0.0829], ["P", "1a", 0.3207, 0.4009, 0.494], ["P", "1a", 0.321, 0.814, 0.7908], ["P", "1a", 0.8141, 0.6009, 0.5112], ["P", "1a", 0.8205, 0.891, 0.7909], ["P", "1a", 0.8243, 0.3202, 0.0749], ["O", "1a", 0.0023, 0.6682, 0.4806], ["O", "1a", 0.0046, 0.4822, 0.8561], ["O", "1a", 0.0073, 0.8568, 0.6663], ["O", "1a", 0.1324, 0.0574, 0.1043], ["O", "1a", 0.1351, 0.2441, 0.6937], ["O", "1a", 0.1363, 0.8408, 0.9302], ["O", "1a", 0.3116, 0.2695, 0.1188], ["O", "1a", 0.3145, 0.6135, 0.9593], ["O", "1a", 0.3174, 0.4346, 0.2958], ["O", "1a", 0.3259, 0.797, 0.6125], ["O", "1a", 0.3262, 0.9333, 0.2724], ["O", "1a", 0.3293, 0.5974, 0.4714], ["O", "1a", 0.4998, 0.1519, 0.8723], ["O", "1a", 0.5033, 0.3677, 0.4756], ["O", "1a", 0.5033, 0.9739, 0.6602], ["O", "1a", 0.635, 0.355, 0.1085], ["O", "1a", 0.6353, 0.5239, 0.7408], ["O", "1a", 0.6387, 0.7327, 0.9062], ["O", "1a", 0.7856, 0.7632, 0.3462], ["O", "1a", 0.8045, 0.8995, 0.9766], ["O", "1a", 0.8106, 0.1266, 0.0959], ["O", "1a", 0.8345, 0.0872, 0.6148], ["O", "1a", 0.8363, 0.4385, 0.4733], ["O", "1a", 0.8398, 0.2989, 0.2581]], "relaxed_in": "r²SCAN+U (U = 1.7 eV on Mn and 1 eV on Cr)", "starting_structure": "a calculated one from the Materials Project"}, "ground_state": {"method": "r²SCAN+U", "program": "dft", "energy_above_hull_meV_per_atom": 48}, "notes_on_the_results": {"notes": ["By their coarse meshes of k-points, the list's energies can be several meV off.", "The crystal's relaxation began in space group R3 with 36 atoms in the primitive cell, and didn't keep that symmetry.", "Spins are opposed in all of the Cr–Mn2 pairs at 2.94 Å and in all of the Mn1–Mn5 pairs at 2.97 Å.", "This is the lowest state found from 49 collinear starts. The list's distances and energies, per Mn or Cr atom, are from rougher runs with fewer k-points, on the structure relaxed from parallel spins. With the two compared states relaxed and with the full k-points, this state lies 7.0 meV per Mn or Cr atom below parallel spins. The list leaves out further states, from −2.2 up.", "The electrons with a U may settle in several states, and this is the lowest that a search found in this cell. The orbitals with a U have less symmetry than the starting structure, and the atoms were free to follow."]}}